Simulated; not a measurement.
{"formula": "Mg2TeSe", "space_group": "P4/mmm", "property": "refractive index and optical absorption", "method": {"name": "r²SCAN by independent particles, moved to HSE06's gap, without excitons, local fields, phonons or spin–orbit coupling", "program": "dft", "known_error": "In our tests on 54 crystals with direct gaps over 1.2 eV, it missed the refractive index measured below the gap by 3% on average, while Abbe numbers were about a quarter too high, and absorption near the edge was often only half the measured."}, "notes": ["If p, d or f levels of Te form a band edge, spin–orbit coupling mixes them, which can brighten a weak or forbidden transition, though not one that parity forbids.", "The onsets share the error of HSE06's gap. In our tests on 150 semiconductors to which it gave 1 to 4 eV, HSE06 missed the measured gap by 0.3 eV on average, and was up to about 1 eV too narrow in ionic ones.", "The remaining notes are on the crystal's structure and ground state.", "The gap in r²SCAN is typically 20 to 30% too narrow, by our tests.", "With spin–orbit coupling a gap in r²SCAN is usually too narrow, so it needn't be nearer the real one than the gap without."], "caution": "Some of these results are doubtful; see the notes after them.", "values": {"refractive_index_at_long_wavelengths": 2.6, "electronic_permittivity": 6.77, "refractive_index_at_589_nm": 2.79, "refractive_index_at_589_nm_by_polarisation": {"across c": 2.79, "along c": 2.78}, "birefringence_at_long_wavelengths": 0.003, "birefringence_at_589_nm": 0.005, "abbe_number": null, "onset_of_direct_absorption_at_1_per_μm_eV": 3.25, "onset_above_band_gap_eV": 1.82, "onset_of_direct_absorption_at_10_per_μm_eV": 3.62, "direct_absorption_at_589_nm_per_μm": 0.23, "efficiency_of_an_ideal_solar_cell_0.5_μm_thick_by_direct_absorption_percent": 5.5}, "structure": {"cell": {"a": 4.057, "c": 5.717}, "sites": [["Mg", "1a", 0, 0, 0], ["Mg", "1d", 0.5, 0.5, 0.5], ["Te", "1b", 0, 0, 0.5], ["Se", "1c", 0.5, 0.5, 0]], "relaxed_in": "r²SCAN", "starting_structure": "a calculated one from the Alexandria database"}, "ground_state": {"method": "r²SCAN", "program": "dft", "energy_above_hull_meV_per_atom": 99, "magnetic_order": "none"}, "notes_on_the_results": {"notes": ["Every transition is moved up by 0.12 eV, which makes the least direct gap 1.67 eV, as in HSE06. The band gap in HSE06 is 1.43 eV, and without phonons nothing is absorbed between the two.", "The transition across r²SCAN's least direct gap, at Γ, is weak: its Kane energy 2|p|²/m is 0.05 eV, as a mean over polarisations (0.08 across c and 0.00 along c). That is summed over the 2 transitions within about 0.03 eV of the lowest. The first transition at that point whose mean Kane energy is 1 eV or more lies 1.73 eV higher.", "Direct absorption that is under 1 per μm, but can still matter in a thick piece, begins at the least direct gap of 1.67 eV.", "Up to 9 eV, the mean ε₂, smoothed by 0.1 eV, has peaks of 18 at 5.2 eV and 12 at 6.6 eV.", "Light of 589 nm lies above the direct gap, so the index there is the real part of a complex one, which we haven't tested and which can change fast with the wavelength. The mean index rises by 0.1457 from 656 to 486 nm, for an Abbe number of 12.3, which doesn't count, since the crystal absorbs at or near those wavelengths.", "Sunlight (AM1.5G) offers 31.5 mA/cm² above the band gap of 1.43 eV, of which a film 500 nm thick on a mirror, with no reflection at its front, absorbs 5.5 by direct transitions. With only the radiative loss of a perfect absorber with that gap, a film's efficiency would be 5.5%.", "Spin–orbit coupling, which is left out, narrows the least direct gap by 0.25 eV, and may move the onsets by as much. The absorption at 589 nm could then be much stronger.", "The remaining notes are on the crystal's structure and ground state.", "Another structure of this formula, one from Alexandria in space group I-42d, lies 84 meV per atom below the crystal."]}, "run_times": {"this_property": ["HSE06 single point with band energies (4 atoms, 245 k-points, bands at 3 k-points): 14 s on 16 vCPUs (AMD EPYC).", "r²SCAN single point with independent-particle optics (4 atoms, 245 k-points, 45 bands, k·p interpolation between the k-points): 20 s on 4 vCPUs (AMD EPYC).", "r²SCAN single point with independent-particle optics (4 atoms, 245 k-points, 1 k-point for the optics, 8 empty bands): 5 s on 4 vCPUs (AMD EPYC).", "Together these used 5.4 vCPU-minutes."]}}